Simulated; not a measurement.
{"formula": "FePd6Te", "space_group": "P4/mmm", "property": "band gap", "method": {"name": "HSE06, without phonons or spin–orbit coupling", "program": "dft", "known_error": "In our tests HSE06 left no gap in two magnets that are measured to have one of about 1 eV or more."}, "notes": ["The calculation keeps the crystal's symmetry, so it could miss a gap that needs orbitals or charges to order, or atoms to pair.", "Spin–orbit coupling, which is left out, can open a gap in a partly filled 4d or 5d shell.", "The remaining notes are on the crystal's structure and ground state.", "r²SCAN can give a metal moments that are too large, or that the real one lacks, and can choose the wrong order."], "structure": {"cell": {"a": 3.963, "c": 7.923}, "sites": [["Fe", "1a", 0, 0, 0], ["Pd", "1c", 0.5, 0.5, 0], ["Pd", "1d", 0.5, 0.5, 0.5], ["Pd", "4i", 0, 0.5, 0.234], ["Te", "1b", 0, 0, 0.5]], "relaxed_in": "r²SCAN", "starting_structure": "a calculated one from the Alexandria database"}, "values": {"band_gap_eV": 0.0}, "ground_state": {"method": "r²SCAN", "program": "dft", "energy_above_hull_meV_per_atom": 59, "band_gap_eV": 0.0, "band_gap_with_spin_orbit_eV": 0.0, "magnetic_order": "ferromagnetic"}, "notes_on_the_results": {"notes": ["Neither spin has a gap at the Fermi level in HSE06."]}, "run_times": {"this_property": ["HSE06 single point with band energies, 2 runs (8 atoms, 128 k-points, bands at 5 k-points, spin-polarised): 5.4 to 10 min each on 16 vCPUs.", "PBEsol+U single point, 4 runs (8 atoms, 18 k-points, spin-polarised): 8 to 14 s each on 4 vCPUs (Intel Xeon), summing to 42 s.", "PBEsol+U search for the lowest filling of the orbitals (8 atoms, 18 k-points, spin-polarised, light settings): 3.6 min on 4 vCPUs (Intel Xeon).", "Together these used 4.5 vCPU-hours."]}}